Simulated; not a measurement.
{"formula": "CaAgZn3", "space_group": "I4mm", "property": "optical response and colour of a metal", "method": {"name": "r²SCAN", "program": "dft", "known_error": "In our tests on 21 metals, its reflectance near 633 nm missed the measured one by 4 percentage points in the median, but by 19 to 28 in copper, TiN and AuAl₂, and in an earlier test by 38 in VN."}, "notes": ["The spectrum is that of independent particles, without local fields or spin–orbit coupling. The free electrons' damping isn't calculated, but taken as 0.1 eV. The transitions between bands are smeared by 0.1 eV, and their lifetimes, which would smooth peaks and dips, are left out.", "A reflectance is a flat surface's at normal incidence, and the colour is that of its mirror reflection in daylight. They and ε are means over polarisations. The film is free-standing and has that mean ε, and the sunlight is AM1.5G. The sphere is far smaller than the wavelength, and a value for a range is a mean over photon energy.", "r²SCAN puts the filled d bands of Ag too high, so any transitions from them begin too low, in a true metal by some tenths of an eV.", "The lowest plasmon is taken as the first energy at which ε₁ rises through zero with an ε₂ under 2, or under 5 if that zero is sharp. The strongest peak of energy loss can lie far higher. Over 8 eV ε₁ often grazes zero, so the plasmon can be many eV wide, and another zero could have counted. Its energy hasn't been tested against measurement."], "values": {"unscreened_plasma_energy_of_free_electrons_eV": 6.86, "least_unscreened_plasma_energy_over_polarisations_eV": 6.05, "polarisation_of_plasmon_and_onset": "across c", "lowest_plasmon_eV": 10.64, "interband_onset_eV": null, "reflectance_percent": {"450 nm": 78, "550 nm": 84, "633 nm": 81, "650 nm": 81}, "permittivity_at_633_nm": {"ε1": -20, "ε2": 11}, "interband_ε2": {"0.5 eV": 59, "0.75 eV": 54, "1 eV": 34, "1.25 eV": 24, "1.5 eV": 23, "2 eV": 10, "3 eV": 2.9, "5 eV": 4.1}, "plasmonic_quality_−ε1/ε2_at_633_nm": 1.8, "colour_CIELAB": {"L*": 93, "a*": -2, "b*": 3, "C*": 4}, "sunlight_absorbed_by_an_opaque_piece_percent": 19, "daylight_through_a_10_nm_film_percent": 34, "width_of_hyperbolic_range_eV": 0.0, "absorption_of_a_small_sphere_in_water_um2_per_um3": {"400 to 700 nm": 22, "700 to 1350 nm": 2.3}, "mean_interband_ε2_from_800_to_2500_nm": 37}, "structure": {"cell": {"a": 4.172, "c": 11.164}, "sites": [["Ca", "2a", 0, 0, 0], ["Ag", "2a", 0, 0, 0.3853], ["Zn", "2a", 0, 0, 0.6146], ["Zn", "4b", 0, 0.5, 0.2424]], "relaxed_in": "r²SCAN", "starting_structure": "a calculated one from the Alexandria database"}, "ground_state": {"method": "r²SCAN", "program": "dft", "energy_above_hull_meV_per_atom": 55, "magnetic_order": "none"}, "notes_on_the_results": {"notes": ["The free electrons' plasma energy is 6.86 eV (7.2 across c and 6.1 along c). The plasmon is given for light polarised across c, where the crystal conducts best. With the transitions between bands, the lowest plasmon lies at 10.64 eV, where that polarisation's ε₁ rises through zero and ε₂, with the free electrons' part, is 0.77.", "Up to 8 eV, the mean ε₂ of the transitions between bands has a local peak of 5.4 at 4.2 eV. For light polarised across c, the ε₂ of the transitions between bands is already over 1 at 0.3 eV, the lowest energy that is looked at, so no onset is given. A clear window, in which it stays under 1 just above the plasmon, is looked for only where the plasmon lies under 5 eV.", "At 633 nm, depending on the polarisation, it reflects 84% across c and 77% along c, a contrast of 6 points by the unrounded values.", "Between 0.5 and 5 eV, a small sphere of it in water absorbs with its most prominent peak at 3.20 eV, where its cross-section for each volume is 93 μm² per μm³ and ε is −4.6 + 3.2i for the polarisation that absorbs most. By 5 eV that cross-section has risen further, to 117. The sphere's plasmon needs ε₁ near −3.5 and a small ε₂."]}, "run_times": {"this_property": ["r²SCAN single point with independent-particle optics (5 atoms, 800 k-points, 400-point k-mesh for the optics, 69 bands, k·p interpolation between the k-points): 68 s on 4 vCPUs (Intel Xeon)."]}}